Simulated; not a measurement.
{"formula": "SrB4O7", "space_group": "Pmn2_1", "property": "relaxed structure and ground state", "method": {"name": "optB88-vdW", "program": "VASP 6.6.1", "in_general": "The crystal is relaxed with density functional theory in VASP, a plane-wave PAW code, using optB88-vdW, a nonlocal van der Waals functional, with spin. DFT starts from a learned potential's guess (PET-MAD or PET-OMat) where that lies near the starting structure, and from the starting structure too where the guess goes far. A few collinear magnetic orders are tried wherever a moment survives, and the relaxation keeps the starting symmetry unless such an order lowers it. All this is at 0 K, for perfectly ordered crystals, without zero-point energy, spin–orbit coupling or a Hubbard U. VASP gives the energies, forces and stresses, and our own optimiser moves the atoms and the cell, with the stress corrected for the finite cutoff."}, "structure": {"cell": {"a": 10.755, "b": 4.447, "c": 4.259}, "sites": [["Sr", "2a", 0, 0.2094, 0], ["B", "4b", 0.1215, 0.6736, 0.4688], ["B", "4b", 0.2492, 0.821, 0.9937], ["O", "2a", 0, 0.7751, 0.5745], ["O", "4b", 0.1353, 0.7247, 0.1315], ["O", "4b", 0.1404, 0.3558, 0.5413], ["O", "4b", 0.2231, 0.8667, 0.6353]], "relaxed_in": "optB88-vdW", "starting_structure": "a measured one from the Crystallography Open Database", "before_relaxation": {"space_group": "Pmn2_1", "cell": {"a": 10.724, "b": 4.447, "c": 4.239}, "sites": [["Sr", "2a", 0, 0.212, 0], ["B", "4b", 0.122, 0.674, 0.469], ["B", "4b", 0.249, 0.821, 0.995], ["O", "2a", 0, 0.774, 0.576], ["O", "4b", 0.135, 0.726, 0.132], ["O", "4b", 0.141, 0.357, 0.541], ["O", "4b", 0.223, 0.868, 0.636]]}}, "values": {"volume_Å3_per_atom": 8.49, "density_g_per_cm3": 3.96, "formation_energy_eV_per_atom": -2.843, "band_gap_eV": 7.32, "least_direct_gap_eV": 7.67, "magnetic_order": "none"}, "measured": ["Measured at an unlisted temperature: a = 10.724 Å, b = 4.447 Å and c = 4.239 Å (Gaodeng Xuexiao Huaxue Xuebao 22, 154, 2001; COD 1532016). The relaxed volume is 0.8% larger. In the measured cell, the relaxed fractional coordinates put every atom within 0.02 Å of its measured place."], "notes_on_the_results": {"notes": ["Relaxed SrB₄O₇: space group Pmn2_1, 24 atoms in the primitive cell, 8.49 Å³ per atom, 3.96 g/cm³", "Neighbours: Sr has 13 O at 2.55 to 3.12 Å [2 more O at 3.24 Å]. B1 and B2 have 4 O at 1.42 to 1.57 Å. O1 has 2 B at 1.45 Å (128° apart) and 3 Sr (1 at 2.65, 1 at 3.10 and 1 at 3.12 Å). O2 and O3 have 2 B at 1.42 to 1.46 Å (123 to 128° apart) and 2 Sr at 2.55 to 2.83 Å. O4 has 3 B (1 at 1.54, 1 at 1.56 and 1 at 1.57 Å) and 1 Sr at 3.05 Å. The shortest Sr–B distance is 3.16 Å.", "Formation energy: −2.843 eV per atom, from fcc Sr (space group Fm-3m), α-rhombohedral B (space group R-3m) and O₂ molecules.", "Magnetism: no moments survive from a start with parallel spins.", "Band gap (optB88-vdW): 7.32 eV, indirect, from the zone-boundary point k = (0.5, 0.5, 0.5) to Γ. The least direct gap is 7.67 eV, at Γ. Here k is in the reciprocal axes of the conventional cell."]}, "run_times": {"this_calculation": ["VASP, optB88-vdW single point, 2 runs (24 atoms): 69 s (24 k-points, spin-polarised, light settings) and 84 s (100 k-points) on 32 vCPUs (AMD EPYC).", "The learned potential PET-OMat, finite-difference Hessian to precondition DFT's relaxation (24 atoms): 11 s on 4 vCPUs (AMD EPYC).", "VASP, optB88-vdW relaxation (24 atoms, 24 k-points, 4 steps): 3.7 min on 32 vCPUs (AMD EPYC).", "VASP, optB88-vdW single point with band energies (24 atoms, 60 k-points, bands at 103 k-points): 2.3 min on 32 vCPUs (AMD EPYC).", "Together these used 4.5 vCPU-hours."]}}